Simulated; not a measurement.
{"formula": "InAl3P4", "space_group": "P-43m", "property": "a dopant's or impurity's charge states, levels and formation energy", "of": {"defect": "Pb on Al's site"}, "series": ["Guests on Al's site in InAl3P4 (P-43m)", "Pb on Al's site in different crystals"], "results": {"r²SCAN": {"method": {"name": "r²SCAN supercell at one k-point, searched from several starting structures in PBEsol, corrected for its size, and set against HSE06's band edges, with the energies of the states that are stable or nearly so from a larger supercell of 96 atoms", "program": "VASP 6.6.1 for the supercells and the alignment of the band edges, and our DFT code for the host's permittivities, gap in HSE06 and competing phases, with our own scripts for the search, the relaxations and the size correction", "known_error": "As it's run here, 16 levels of single donors were 0.12 eV from measured ones on average, or 39% of their mean depth. It gave no value for 4 more, which may be the harder ones. The tests of the method as it's run here weren't blind: the calculation, and our rules for which values count, were refined after results on those cases had been seen, though nothing was fitted to them. With earlier builds and no larger supercell, a blind test missed our pass mark on 20 donors, whose depths were 0.15 eV from measured ones on average (75% of the mean depth). Formation energies were checked only for 8 interstitial 3d metals in Si, and were 0.43 eV (16%) from measured ones on average, and mostly too low.", "formation_energies": "They are VASP's, all raised by 0.02 eV, which is our DFT code's difference from it on single points at a charge of +1, each with its own elements. That is because VASP's PAW files here are lighter."}, "values": {"host_band_gap_in_HSE06_eV": 2.4, "stable_charges": null, "transition_levels": [{"charges": "+1/0", "above_valence_band_eV": null, "below_conduction_band_eV": null}, {"charges": "0/-1", "above_valence_band_eV": null, "below_conduction_band_eV": null}], "formation_energy_with_fermi_level_at_valence_band_top_eV": {"+1": -0.34, "0": null, "-1": 3.43}, "formation_energy_with_fermi_level_in_mid_gap_eV": null, "growth_for_these_energies": {"favours_the_defect": "most", "chemical_potentials_from_elements_at_0_K_eV": {"Pb": -0.04, "Al": -1.44}, "in_equilibrium_with": ["the phases into which the crystal would decompose, in its place", "solid Pb₃P₂ from Alexandria", "solid PbP₇ from the Materials Project", "solid AlP from the Materials Project"]}, "unpaired_electrons": {"+1": 0, "0": 1, "-1": 0}}, "bader_charges": {"method": "Bader's partition of r²SCAN's density in our DFT code, on VASP's structures and spins, in units of e. They are usually much smaller than formal charges.", "by_the_cell's_charge": {"+1": {"guest": 0.77, "atom_that_it_replaces": 2.2, "nearest_neighbours": [{"element": "P", "count": 4, "mean_charge": -1.41, "in_the_perfect_crystal": -1.89}]}, "−1": {"guest": 0.68, "atom_that_it_replaces": 2.2, "nearest_neighbours": [{"element": "P", "count": 4, "mean_charge": -1.66, "in_the_perfect_crystal": -1.89}]}}}, "second_code": {"method": "Our DFT code repeated the stable states in r²SCAN as single points on VASP's structures and spins, with its own PAW files and its own energies of the elements. It then searched each for a lower electronic state, with the spin free and the atoms held. The structures, the band edges, any change in a larger supercell and any hydrogen-like estimate are taken from the first calculation, so those aren't checked. For a localised carrier only the closed shell at its structure was repeated, since its energy is taken from that.", "search_by_charge": {"+1": "It found no state more than 0.05 eV lower.", "−1": "It found no state more than 0.05 eV lower."}}}, "HSE06": {"method": {"name": "HSE06 supercell at one k-point, with the atoms relaxed from where r²SCAN left them after a search in PBEsol, and corrected for its size, with r²SCAN's changes of energy in a larger supercell of 96 atoms", "program": "Our DFT code, after the semilocal runs in VASP 6.6.1, with our own scripts for the search, the relaxations and the size correction", "known_error": "As it's run here, 19 levels of single donors were 0.10 eV from measured ones on average, or 32% of their mean depth. It gave no value for 1 more, which may be the harder ones. The tests of the method as it's run here weren't blind: the calculation, and our rules for which values count, were refined after results on those cases had been seen, though nothing was fitted to them. With an earlier build of VASP, no larger supercell and the atoms held, a blind test missed our pass mark on 20 donors, whose depths were 0.13 eV from measured ones on average (59% of the mean depth)."}, "values": {"host_band_gap_eV": 2.4, "stable_charges": [1, 0, -1], "transition_levels": [{"charges": "+1/0", "above_valence_band_eV": 1.7, "below_conduction_band_eV": 0.7}, {"charges": "0/-1", "above_valence_band_eV": 2.12, "below_conduction_band_eV": 0.29}], "capture_of_a_carrier": {"charge_before": 0, "captures": "hole", "zero_phonon_line_eV": 1.7, "relaxation_energy_eV": 0.26, "mean_phonon_energy_meV": 39, "huang_rhys_factor": 6.7, "classical_barrier_to_nonradiative_capture_eV": 1.96, "emission_peak_if_radiative_eV": 1.44, "emission_width_at_300_K_eV": 0.3}}}, "DD-RSH-CAM": {"method": {"name": "DD-RSH-CAM supercell at one k-point, with the atoms relaxed from where r²SCAN left them after a search in PBEsol, and corrected for its size, with r²SCAN's changes of energy in a larger supercell of 96 atoms", "program": "Our DFT code, after the semilocal runs in VASP 6.6.1, with our own scripts for the search, the relaxations and the size correction", "known_error": "As it's run here, 20 levels of single donors were 0.15 eV from measured ones on average, or 50% of their mean depth, and mostly too deep. The tests of the method as it's run here weren't blind: the calculation, and our rules for which values count, were refined after results on those cases had been seen, though nothing was fitted to them. With an earlier build of VASP, no larger supercell and the atoms held, a blind test missed our pass mark on 17 donors, whose depths were 0.19 eV from measured ones on average (79% of the mean depth)."}, "values": {"host_band_gap_eV": 2.55, "stable_charges": [1, 0, -1], "transition_levels": [{"charges": "+1/0", "above_valence_band_eV": 1.83, "below_conduction_band_eV": 0.72}, {"charges": "0/-1", "above_valence_band_eV": 2.24, "below_conduction_band_eV": 0.31}], "capture_of_a_carrier": {"charge_before": 0, "captures": "hole", "zero_phonon_line_eV": 1.83, "relaxation_energy_eV": 0.28, "mean_phonon_energy_meV": 37, "huang_rhys_factor": 7.7, "classical_barrier_to_nonradiative_capture_eV": 2.1, "emission_peak_if_radiative_eV": 1.54, "emission_width_at_300_K_eV": 0.31}}}}, "agreement": "The functionals HSE06 and DD-RSH-CAM agree that this defect can turn positive (a donor level) or negative (an acceptor level), and that it is stable at a charge of +1, 0 and −1. A level counts here however deep it is, and needn't dope the crystal. The defect has no settled list of charges in r²SCAN. Of the levels that can be compared, (+1/0) differs most: HSE06 and DD-RSH-CAM put it 71% and 72% of the way up their gaps, and differ by 1% of the gap. Levels that aren't settled in r²SCAN are left out of this comparison, and may differ more. These results aren't independent: the hybrids start from r²SCAN's structures and spins, or from each other's, and try no other charge, and r²SCAN takes HSE06's band edges.", "formation_energy_from_the_elements_in_mid_gap": {"about": "The guest comes from its element at 0 K, and any atom that it replaces returns to its own, so no compound limits their chemical potentials. The Fermi level is in the middle of HSE06's gap, and each method has its own lowest charge there. The elements have r²SCAN's structures and magnetic orders in each method, but for weak moments and moves worth under 0.05 eV, and any change that r²SCAN found in a larger supercell is added in each. Unless it's noted otherwise, the r²SCAN and rev-vdW-DF2 values are VASP's, shifted by our DFT code's difference from it on single points in r²SCAN. The HSE06 value comes from the same code and supercells as its levels, with no dispersion forces. The rev-vdW-DF2 value comes from single points in VASP on r²SCAN's structures and spins, at each charge within 0.5 eV of the lowest in r²SCAN. HSE06's and rev-vdW-DF2's formation energies haven't been checked against measurements.", "r²SCAN": {"no_value": "It isn't settled in this method."}, "HSE06": {"program": "our DFT code", "charge": 1, "energy_eV": 2.34, "by_charge_with_fermi_level_at_valence_band_top_eV": {"+1": 1.14, "0": 2.84, "−1": 4.96}}, "rev-vdW-DF2": {"no_value": "It isn't settled in this method."}}, "explaining_quantities": {"about": "These are for the first supercell, and the charges that came out stable, except those whose energy is only an estimate. Each functional relaxes from the last one's structure, and stops once it's predicted to gain under 8 meV more (16 in r²SCAN, after its first step), so distances may be a few hundredths of an Å off its own minimum, or still the last one's. One k-point can split bonds that should be equal, by as much as 6% for a soft centre in a narrow gap, and so a splitting of that size doesn't show a real distortion. A guest's move off its site may be false too. Orbitals are Kohn–Sham ones at the supercell's one k-point, which misses the band edges, and count from that functional's own valence-band top with no correction for the cell's charge, so they aren't transition levels. The nearest atoms needn't all be bonded.", "host_band_edges_on_r²SCAN's_structure_with_the_mean_potentials_aligned": {"r²SCAN": {"valence_band_top_eV": 0.0, "conduction_band_bottom_eV": 2.06}, "HSE06": {"valence_band_top_eV": -0.28, "conduction_band_bottom_eV": 2.12}}, "host_static_permittivity_in_r²SCAN_principal_values": [10.2, 10.2, 10.2], "r²SCAN": {"moments_and_shares": "within VASP's atomic spheres", "nearest_atoms_of_the_replaced_atom_Å": {"P": [2.38, 2.38, 2.38, 2.38]}, "by_charge": {"+1": {"is_settled": false, "no_atom_moved_in_this_functional": true, "nearest_atoms_Å": {"P": [2.6, 2.6, 2.6, 2.6]}, "guest_off_its_site_Å": 0.01, "largest_move_of_a_host_atom_Å": 0.22, "the_cell's_moment_μB": 0, "highest_filled_orbital": {"eV": -0.49, "percent_on_the_guest": 1}, "lowest_empty_orbital": {"eV": 1.61, "percent_on_the_guest": 30}}, "0": {"is_settled": false, "nearest_atoms_Å": {"P": [2.68, 2.68, 2.69, 2.69]}, "guest_off_its_site_Å": 0.0, "largest_move_of_a_host_atom_Å": 0.3, "percent_of_the_trapped_carrier_on_the_guest": 27}, "-1": {"is_settled": false, "nearest_atoms_Å": {"P": [2.74, 2.75, 2.77, 2.8]}, "guest_off_its_site_Å": 0.17, "largest_move_of_a_host_atom_Å": 0.51, "the_cell's_moment_μB": 0, "highest_filled_orbital": {"eV": 1.52, "percent_on_the_guest": 26}, "lowest_empty_orbital": {"eV": 2.4, "percent_on_the_guest": 6}}}}, "HSE06": {"moments_and_shares": "Hirshfeld's and Voronoi's, in our DFT code", "nearest_atoms_of_the_replaced_atom_Å": {"P": [2.38, 2.38, 2.38, 2.39]}, "by_charge": {"+1": {"nearest_atoms_Å": {"P": [2.56, 2.56, 2.56, 2.57]}, "guest_off_its_site_Å": 0.0, "largest_move_of_a_host_atom_Å": 0.18, "the_cell's_moment_μB": 0, "highest_filled_orbital": {"eV": -0.53, "percent_on_the_guest": 1}, "lowest_empty_orbital": {"eV": 2.21, "percent_on_the_guest": 16}}, "0": {"nearest_atoms_Å": {"P": [2.67, 2.67, 2.67, 2.67]}, "guest_off_its_site_Å": 0.0, "largest_move_of_a_host_atom_Å": 0.29, "the_cell's_moment_μB": 1, "moment_on_the_guest_μB": 0.12, "highest_filled_orbital": {"eV": 1.55, "percent_on_the_guest": 16}, "lowest_empty_orbital": {"eV": 2.25, "percent_on_the_guest": 15}}, "-1": {"nearest_atoms_Å": {"P": [2.74, 2.75, 2.76, 2.78]}, "guest_off_its_site_Å": 0.16, "largest_move_of_a_host_atom_Å": 0.5, "the_cell's_moment_μB": 0, "highest_filled_orbital": {"eV": 1.62, "percent_on_the_guest": 14}, "lowest_empty_orbital": {"eV": 2.77, "percent_on_the_guest": 4}}}}, "DD-RSH-CAM": {"moments_and_shares": "Hirshfeld's and Voronoi's, in our DFT code", "nearest_atoms_of_the_replaced_atom_Å": {"P": [2.38, 2.38, 2.38, 2.38]}, "by_charge": {"+1": {"nearest_atoms_Å": {"P": [2.57, 2.57, 2.57, 2.57]}, "guest_off_its_site_Å": 0.0, "largest_move_of_a_host_atom_Å": 0.19, "the_cell's_moment_μB": 0, "highest_filled_orbital": {"eV": -0.54, "percent_on_the_guest": 1}, "lowest_empty_orbital": {"eV": 2.42, "percent_on_the_guest": 15}}, "0": {"no_atom_moved_in_this_functional": true, "nearest_atoms_Å": {"P": [2.68, 2.68, 2.68, 2.68]}, "guest_off_its_site_Å": 0.01, "largest_move_of_a_host_atom_Å": 0.3, "the_cell's_moment_μB": 1, "moment_on_the_guest_μB": 0.12, "highest_filled_orbital": {"eV": 1.55, "percent_on_the_guest": 16}, "lowest_empty_orbital": {"eV": 2.45, "percent_on_the_guest": 14}}, "-1": {"nearest_atoms_Å": {"P": [2.75, 2.75, 2.77, 2.78]}, "guest_off_its_site_Å": 0.17, "largest_move_of_a_host_atom_Å": 0.5, "the_cell's_moment_μB": 0, "highest_filled_orbital": {"eV": 1.64, "percent_on_the_guest": 14}, "lowest_empty_orbital": {"eV": 2.92, "percent_on_the_guest": 4}}}}}, "structure": {"host": {"relaxed_in": "r²SCAN", "relaxed_by": "our DFT code", "cell": {"a": 5.579}, "sites": [["In", "1a", 0, 0, 0], ["Al", "3c", 0, 0.5, 0.5], ["P", "4e", 0.261, 0.261, 0.261]], "starting_structure": "an ordered model of a disordered alloy, made by putting other elements into a structure from the Materials Project or the Crystallography Open Database and relaxing it with the learned potential PET-OMat"}, "defect_in_r²SCAN": {"supercell_vectors_Å": [[-5.579, -5.579, 5.579], [-5.579, 5.579, 5.579], [-5.579, 0.0, -11.159]], "the_16_nearest_atoms_from_the_guest_by_charge_Å": {"+1, not settled": [["P", 1.58, -1.46, -1.46], ["P", 1.58, 1.46, 1.46], ["P", -1.58, 1.47, -1.46], ["P", -1.58, -1.46, 1.47], ["Al", 2.84, -2.82, 0.03], ["Al", -2.84, -2.82, -0.03], ["Al", 2.83, 0.04, -2.83], ["Al", -2.83, 0.04, 2.83], ["In", -0.04, -2.83, -2.84], ["In", 0.04, -2.83, 2.84], ["Al", -2.84, -0.01, -2.84], ["Al", 2.84, -0.01, 2.84], ["Al", 2.84, 2.84, -0.01], ["Al", -2.84, 2.84, 0.02], ["In", -0.02, 2.85, 2.84], ["In", 0.02, 2.85, -2.84]], "0, not settled": [["P", 1.64, -1.52, -1.49], ["P", -1.64, 1.5, -1.5], ["P", -1.63, -1.52, 1.5], ["P", 1.65, 1.5, 1.51], ["In", 0.0, 2.83, -2.83], ["Al", 2.85, -0.01, -2.81], ["In", 0.0, 2.83, 2.83], ["In", -0.01, -2.84, -2.83], ["In", 0.02, -2.84, 2.83], ["Al", -2.85, -0.01, 2.82], ["Al", -2.85, 0.0, -2.83], ["Al", -2.85, 2.84, -0.01], ["Al", 2.85, 2.85, 0.02], ["Al", 2.86, 0.01, 2.84], ["Al", -2.86, -2.84, 0.01], ["Al", 2.86, -2.84, 0.0]], "-1, not settled": [["P", -1.62, -1.53, 1.61], ["P", 1.64, 1.44, 1.68], ["P", 1.73, -1.66, -1.39], ["P", -1.84, 1.56, -1.41], ["In", -0.07, 2.78, -2.65], ["Al", 2.84, -0.08, -2.65], ["In", -0.02, -2.89, -2.65], ["Al", 2.81, 2.78, 0.18], ["Al", -2.92, -0.03, -2.68], ["In", -0.03, 2.76, 2.96], ["Al", -2.92, 2.83, 0.16], ["Al", -2.87, -2.88, 0.19], ["Al", 2.87, -2.92, 0.15], ["Al", -2.86, -0.08, 2.94], ["In", -0.02, -2.87, 2.95], ["Al", 2.83, -0.04, 3.0]]}}}, "notes": {"on all the methods": ["Charges from +1 to −1 were calculated, in a supercell of 48 atoms whose images lie 9.7 Å apart. There, at one mean-value k-point, away from Γ, VASP relaxed 22 defect structures with PBEsol, and then, with r²SCAN, the best at each charge that the defect held. A relaxation stops, often at its first step in the second functional, once it is predicted to gain under 4 meV more in the first or 8 meV in the second (16 after its first step), and that gain is counted. One that runs out of steps may have up to 50 meV left. The size correction (after Kumagai and Oba) uses a static permittivity of 10.2. Of the structures in PBEsol, 12 began from random distortions, at charges of +1, 0 and −1. Where PBEsol left other forms near the best there, the lowest few were relaxed in r²SCAN too. That stage found no clearly lower state that is counted.", "Spin–orbit coupling is left out, and could move a level in the 6p shell of Pb by half an eV or more, though hardly one in its 6s shell.", "Only the nearest neighbours are listed, so longer bonds may be left out.", "Every value leaves out spin–orbit coupling, which in r²SCAN narrows the host's gap by 0.04 eV (2%).", "The host was relaxed with its symmetry kept. On a coarser k-mesh that both codes took, VASP's gap with the supercell's PAW files differs from our DFT code's in HSE06 by +0.001 eV (+0.1%), and in DD-RSH-CAM by +0.004 eV (+0.1%).", "DD-RSH-CAM's share of exact exchange comes from the electronic permittivity in r²SCAN, and wasn't made self-consistent. Fitted to the screening in the random-phase approximation on r²SCAN's bands, its inverse range is 1.23 Å⁻¹.", "The search can still miss a lower structure. In 91 settled defects of a random sample, twelve further random starting structures at each charge that they held lowered the least energy at some Fermi level by over 0.1 eV in 11, in r²SCAN's first supercell. The median of those falls was 0.4 eV (17% of the gap), and the largest 1.9 eV. Counting unstable charges too, 27 of 424 states fell by over 0.1 eV. This record's values include no such further random structures.", "To scale any error here, 0.1 eV is 4.2% of this crystal's gap in HSE06. The tests and other runs of ours that the methods' notes cite mostly used earlier builds of the programs."], "on r²SCAN": ["Aligned by the mean electrostatic potential, HSE06's valence-band top lies 0.28 eV below r²SCAN's, and its conduction-band bottom 0.06 eV above r²SCAN's, whose gap is 2.06 eV with the supercell's settings. Unless it is said below, a deep level stays put while those edges move, so its depth changes by that edge's shift.", "With r²SCAN, VASP also relaxed the states that are stable or nearly so in a larger supercell, of 96 atoms whose images lie 13.7 Å apart, and corrected them likewise. That changed their energies by −0.02 eV at +1, −0.01 eV at 0, −0.03 eV at 0 with the electron trapped and +0.01 eV at −1. The results include those changes, while the structures and the relaxation that follows a capture are the first cell's. Any other charge takes the change of the nearest one that was repeated without a trapped carrier. Counting from the valence-band top, the first cell alone gave (+1/0) at 1.45 eV; (0/−1) unsettled at 2.29 eV. Not all of that is settled.", "The charges' crossing (+1/−1) lies 1.89 eV above the valence-band top.", "At a charge of +1, it has 4 P at 2.60 Å, where Al had 4 P at 2.38 Å. At a charge of −1, it has 4 P at 2.74 to 2.80 Å, where Al had 4 P at 2.38 Å. At a charge of 0 the defect has the localised electron. 27% of its orbital is on one Pb, with 55% in all on four P nearby. The Pb's 4 bonds to P, of 2.60 Å, lengthen by 0.08 Å.", "These energies put the crystal 12 meV per atom above its competing phases of other formulas, which is within the functional's error, so it is taken as level with them, which narrows the chemical potentials' range or fixes them.", "The following capture's numbers are only for information, and aren't settled, since the energy of one of its two charges isn't. At a charge of 0 the defect can capture a hole from the valence-band top, which frees 1.44 eV. The atoms then move, by 1.4 amu^½ Å in mass-weighted distance, and give 0.28 eV to phonons, so the emission peaks at 1.16 eV. Of that relaxation, 0.06 eV is the correction for the cell's size, mostly for the ions' polarisation beyond it. The motion and its forces are only those within the cell. By the forces that set off that motion, the phonons' mean energy is 37 meV, and so the Huang–Rhys factor is 7.5. That makes the band 0.24 eV wide at half its height in the cold, and 0.30 eV at 300 K. The two states' parabolas cross 1.2 eV up, which is the classical barrier to capture without light. Any error in HSE06's gap passes into these energies.", "At a charge of 0 the electron is loosely trapped. In our tests such ones came out up to 1.1 eV deeper than in HSE06, so that charge's energy and levels aren't settled. That charge may be the lowest in mid-gap, so the energy there isn't settled.", "These numbers aren't settled, and are only for information. The charges that came out stable are +1, 0 and −1. With the Fermi level at the valence-band top, the formation energy came out at 1.10 eV at a charge of 0. A localised carrier's energy is from an orbital of the distorted cell without it, and moves with its band edge from r²SCAN to HSE06. Counted from the valence-band top, the runs put the level (+1/0) at 1.44 eV and the level (0/−1) at 2.33 eV. In mid-gap the formation energy came out at 0.86 eV.", "With the Fermi level less than 0.34 eV above the valence-band top its energy is below zero, so it would form until it had pushed the Fermi level back.", "HSE06 often makes so wide a gap too narrow, by a few tenths of an eV or, in the widest, by over 2 eV, so levels may lie further from one edge or both than is given, and one just inside the true gap may be missed. The edges' error also passes into the formation energies of charged states, and of those with a shallow or localised carrier.", "The chemical potentials rest on energies at 0 K in r²SCAN, by our DFT code, of the elements, the host and any competing phases, each relaxed within its symmetry and searched for lower magnetic states in small cells. Those phases were picked from lists of known and predicted crystals by earlier calculations and learned potentials' estimates, so one may have been missed. Unmeasured cells that seem to be only the host with a little of the guest weren't counted.", "The potentials depend on a compound of which our lists have no measured structure. If it isn't really so stable, the defect would usually cost less."], "on HSE06": ["Our DFT code then relaxed the perfect cell and four of the defect's structures in HSE06, on the same lattice. The perfect cell's atoms moved by up to 0.01 Å, which gained 0.00 eV, and the defect's structures were given the same moves beforehand. The valence-band top and the gap of 2.40 eV are HSE06's by our DFT code for the crystal's own cell, whose atoms were relaxed likewise, but on a k-mesh and with its symmetry kept. That hardly changed the gap.", "At each structure's end our DFT code searched for a lower electronic state, with the net spin free. The atoms were held in that search, so it can miss a state that is lower only once they have moved. For the states that count it found none more than 0.03 eV lower.", "With r²SCAN, VASP also relaxed the states that are stable or nearly so in a larger supercell, of 96 atoms whose images lie 13.7 Å apart, and corrected them likewise. That changed their energies by −0.02 eV at +1, −0.03 eV at 0 and +0.01 eV at −1. HSE06 wasn't run in that cell, and its energies at those charges are given the same changes. Any other charge takes the change of the nearest one that was repeated without a trapped carrier. Where its own electron is spread and not trapped, that state takes the change of the one without it.", "As the Fermi level rises through the gap, the defect's charge goes from +1 to 0, then −1. (+1/0) lies 1.70 eV above the valence-band top and 0.70 eV below the conduction-band bottom. (0/−1) lies 2.12 eV above the valence-band top and 0.29 eV below the conduction-band bottom.", "Counting from the valence-band top, the study from r²SCAN's energies, in the same gap, has (+1/0) at 1.44 eV; (0/−1) unsettled at 2.33 eV. That study's energy at a charge of 0 isn't plain r²SCAN's, whose self-interaction tends to spread a carrier. The trapped electron's energy is taken from its orbital, as calculated in the same structure without that carrier. Not all of that study's levels are settled.", "At a charge of +1, it has 4 P at 2.56 Å, where Al had 4 P at 2.38 Å. At a charge of 0, with one unpaired electron and 69% of the atoms' spin on four P and one Pb, it has 4 P at 2.67 Å, where Al had 4 P at 2.38 Å. At a charge of −1, it has 4 P at 2.74 to 2.78 Å, where Al had 4 P at 2.38 Å.", "The defect's own relaxation in HSE06 gained 0.01 eV at +1, 0.01 eV at 0 and 0.01 eV at −1. With self-interaction taken out, the study in r²SCAN traps an electron 0.96 eV from the conduction-band bottom, at a charge of 0. Methods can differ by half an eV or more on such a carrier, even on one structure.", "At a charge of 0 the defect can capture a hole from the valence-band top, which frees 1.70 eV. The atoms then move, by 1.5 amu^½ Å in mass-weighted distance, and give 0.26 eV to phonons, so the emission peaks at 1.44 eV. Of that relaxation, 0.06 eV is the correction for the cell's size, mostly for the ions' polarisation beyond it. The motion and its forces are only those within the cell. By the forces that set off that motion, the phonons' mean energy is 39 meV, and so the Huang–Rhys factor is 6.7. That makes the band 0.24 eV wide at half its height in the cold, and 0.30 eV at 300 K. The two states' parabolas cross 2.0 eV up, which is the classical barrier to capture without light. Any error in HSE06's gap passes into these energies. Stiff modes rule the phonons' mean energy, so the Huang–Rhys factor is a lower bound. This hybrid's light, as it's calculated here, wasn't checked against measurement.", "HSE06 often makes so wide a gap too narrow, by a few tenths of an eV or, in the widest, by over 2 eV, so levels may lie further from one edge or both than is given, and one just inside the true gap may be missed."], "on DD-RSH-CAM": ["Our DFT code then relaxed the perfect cell and four of the defect's structures in DD-RSH-CAM, on the same lattice. The perfect cell's atoms hardly moved. The valence-band top and the gap of 2.55 eV are DD-RSH-CAM's by our DFT code for the crystal's own cell, whose atoms were relaxed likewise, but on a k-mesh and with its symmetry kept. That hardly changed the gap. DD-RSH-CAM's share of exact exchange falls from 100% at short range to 13% at long range, which is the inverse of the crystal's electronic permittivity, and is half way between at 0.4 Å.", "At each structure's end our DFT code searched for a lower electronic state, with the net spin free. The atoms were held in that search, so it can miss a state that is lower only once they have moved. For the states that count it found none more than 0.03 eV lower.", "With r²SCAN, VASP also relaxed the states that are stable or nearly so in a larger supercell, of 96 atoms whose images lie 13.7 Å apart, and corrected them likewise. That changed their energies by −0.02 eV at +1, −0.03 eV at 0 and +0.01 eV at −1. DD-RSH-CAM wasn't run in that cell, and its energies at those charges are given the same changes. Any other charge takes the change of the nearest one that was repeated without a trapped carrier. Where its own electron is spread and not trapped, that state takes the change of the one without it.", "As the Fermi level rises through the gap, the defect's charge goes from +1 to 0, then −1. (+1/0) lies 1.83 eV above the valence-band top and 0.72 eV below the conduction-band bottom. (0/−1) lies 2.24 eV above the valence-band top and 0.31 eV below the conduction-band bottom.", "Counting from the valence-band top, the study from r²SCAN's energies, in HSE06's gap of 2.4 eV, has (+1/0) at 1.44 eV; (0/−1) unsettled at 2.33 eV. That puts (+1/0) 0.96 eV below HSE06's conduction-band bottom. That study's energy at a charge of 0 isn't plain r²SCAN's, whose self-interaction tends to spread a carrier. The trapped electron's energy is taken from its orbital, as calculated in the same structure without that carrier. Not all of that study's levels are settled.", "At a charge of +1, it has 4 P at 2.57 Å, where Al had 4 P at 2.38 Å. At a charge of 0, with one unpaired electron and 69% of the atoms' spin on four P and one Pb, it has 4 P at 2.68 Å, where Al had 4 P at 2.38 Å. At a charge of −1, it has 4 P at 2.75 to 2.78 Å, where Al had 4 P at 2.38 Å.", "The defect's own relaxation in DD-RSH-CAM gained 0.01 eV at +1, 0.00 eV at 0 and 0.00 eV at −1. With self-interaction taken out, the study in r²SCAN traps an electron 0.96 eV from the conduction-band bottom, at a charge of 0. Methods can differ by half an eV or more on such a carrier, even on one structure.", "At a charge of 0 the defect can capture a hole from the valence-band top, which frees 1.83 eV. The atoms then move, by 1.6 amu^½ Å in mass-weighted distance, and give 0.28 eV to phonons, so the emission peaks at 1.54 eV. Of that relaxation, 0.06 eV is the correction for the cell's size, mostly for the ions' polarisation beyond it. The motion and its forces are only those within the cell. By the forces that set off that motion, the phonons' mean energy is 37 meV, and so the Huang–Rhys factor is 7.7. That makes the band 0.24 eV wide at half its height in the cold, and 0.31 eV at 300 K. The two states' parabolas cross 2.1 eV up, which is the classical barrier to capture without light. Any error in DD-RSH-CAM's gap passes into these energies. Stiff modes rule the phonons' mean energy, so the Huang–Rhys factor is a lower bound. This hybrid's light, as it's calculated here, wasn't checked against measurement."]}, "run_times": ["HSE06 single point, with a search for lower states, in our DFT code, 2 runs (48 atoms): 43 to 54 s each on 8 vCPUs (AMD EPYC, Intel Xeon).", "HSE06 relaxation, with a search for lower states, in our DFT code, 5 runs (48 atoms): 34 to 229 s each on 8 vCPUs (AMD EPYC, Intel Xeon).", "HSE06 band edges of the host in our DFT code, 2 runs (8 atoms): 5 to 9 s each on 16 vCPUs (AMD EPYC).", "HSE06 relaxation of the host's own cell in our DFT code (8 atoms): 13 s on 8 vCPUs (AMD EPYC).", "DD-RSH-CAM single point, with a search for lower states, in our DFT code, 2 runs (48 atoms): 67 to 72 s each on 8 vCPUs (AMD EPYC, Intel Xeon).", "DD-RSH-CAM relaxation, with a search for lower states, in our DFT code, 5 runs (48 atoms): 33 to 293 s each on 8 vCPUs (AMD EPYC, Intel Xeon).", "DD-RSH-CAM band edges of the host in our DFT code, 2 runs (8 atoms): 6 to 10 s each on 16 vCPUs (AMD EPYC).", "DD-RSH-CAM relaxation of the host's own cell in our DFT code (8 atoms): 36 s on 8 vCPUs (Intel Xeon).", "HSE06 single point of a reference in our DFT code, 2 runs (1 atoms): 11 to 15 s each on 8 vCPUs (AMD EPYC).", "r²SCAN single point, with a search for lower states, in our DFT code, 4 runs (48 atoms): 19 to 27 s each on 8 vCPUs (AMD EPYC).", "r²SCAN single point of a reference in our DFT code, 2 runs (1 atoms): 6 to 7 s each on 8 vCPUs (AMD EPYC, Intel Xeon)."]}